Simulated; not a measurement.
{"material": "amorphous SiO₂/largely crystalline HfO₂ with an oxide layer of 75% B and 25% Hg", "family": "dipole layers between amorphous silica and largely crystalline hafnia", "design": {"dopant": "Hg", "codopant": "B", "share": 75}, "added_cations_1e14_per_cm2": {"B": 5.44, "Hg": 1.81}, "method": "Learned potentials made this structure. NEP89 quenched the two films, and PET-MAD relaxed them, and then, with every mass set to 25 u, melted the middle of the stack at 5000 K, held it at 3200 K for 4.5 ps, cooled it to 1400 K in 9 ps and then to 100 K, and relaxed it. r²SCAN at 500 eV (PAW, Γ point, dipole correction) then relaxed it for up to 12 steps, towards 0.12 eV/Å. Atoms tagged 0 stayed where the potentials put them, and those tagged 2 moved as one body. The undoped stacks' and crystalline oxides' values were calculated beforehand in the DFT code, with the same PAW files. A threshold shift is the vacuum step of a blank, which is the same stack with a layer of HfO₂, less this stack's.", "check_against_measurements": "This method missed its check: for six elements, differences between mean shifts were 0.32 V off, where 0.25 was allowed and predicting no change gives 0.44. That supports a large change's direction, and not its size. The other quantities are unchecked. No measured shift was compared for B. No measured shift was compared for Hg.", "limits": "There is no silicon channel, gate metal or fixed charge, and the layer was put at the interface by hand. The potentials have no explicit long-range electrostatics. PET-MAD's energies favour large dipoles more than r²SCAN's do, so it probably exaggerates differences between layers. The slab's free faces can set its gap. The melt's height is fixed by an assumed volume for each oxide, which the added thickness mostly repeats.", "note": "This is one small glass. Its step scatters from glass to glass by 0.6 to 1.2 V, depending on the layer, so only the mean of many is a prediction. A state's shares are as the DFT code divides it among the atoms, and another division would give other shares.", "zero_of_the_shifts": "The blank only adds HfO₂ to HfO₂, which should shift nothing, yet its vacuum step lies 0.26 ± 0.05 V from that of the stack with no layer, for an unknown cause. So the zero of these shifts is unsure by about that much, and those from the blank were mostly more negative than the measured ones.", "threshold_shift_of_all_cells_V": {"mean": -0.563, "standard_error": 0.1, "cells": 96, "mean_from_the_stack_with_no_layer": -0.303}, "r2SCAN": {"vacuum_step_hafnia_less_silica_eV": -0.712, "slab_gap_eV": 1.897, "highest_filled_state_shares": {"O": 0.96, "Si": 0.0, "Hf": 0.04, "Hg": 0.0, "B": 0.0}, "lowest_empty_state_shares": {"O": 0.46, "Si": 0.03, "Hf": 0.01, "Hg": 0.49, "B": 0.0}, "threshold_shift_V": -1.149, "largest_force_left_eV_per_angstrom": 2.5, "dopants": {"B": {"effective_coordination_number": 2.98, "oxygen_bond_angstrom": 1.372, "share_of_its_oxygens_on_Si": 0.07, "share_of_its_oxygens_on_Hf": 0.67}, "Hg": {"effective_coordination_number": 2.15, "oxygen_bond_angstrom": 2.092, "share_of_its_oxygens_on_Si": 0.6, "share_of_its_oxygens_on_Hf": 0.2}}, "Si_O_Si_bridges": 45, "oxygens_on_one_Si": 6, "O_O_bonds": 0}, "structure_from_the_learned_potentials": {"cell_angstrom": [10.5, 10.5, 29.0], "elements": "O O O O Si O Si O O O O O Si O O Si Si Si O Si Si O O O Si O Si O O Si O O O Si O O O O O Si Si O O Si O O O O O Si Si O O O O O O Si Si O Si O O O Si Si O O Si O O Si O Hf Hf O O O O O O O O O O O O Hf O O Hf Hf O O O Hf Hf O O Hf O Hf Hf O Hf Hf Hf Hf O O Hf O Hf O O O O O O O O O O Hf O O O O Hf Hf Hf Hf O O O O Hf O Hf O O Hf O O Hg B O B O O O O O O O B Hg B O O O B B", "tags": "0100111100100001010001101111000100100000111011001000101111110001101011012121122222111221122212221112111211211122221211112111212221121222222121111111111111111111111", "positions_angstrom": [[7.958, 3.794, 7.765], [6.287, 8.695, 10.13], [5.118, 6.359, 5.465], [9.864, 5.05, 6.214], [2.906, 9.636, 9.73], [0.909, 2.804, 9.953], [3.228, 4.289, 11.014], [6.869, 5.911, 14.709], [9.252, 0.925, 7.916], [0.346, 1.408, 5.783], [4.711, 4.491, 11.626], [6.62, 9.999, 7.779], [1.799, 3.466, 8.727], [5.679, 4.941, 7.554], [5.818, 0.955, 5.606], [10.465, 7.711, 13.467], [1.825, 1.175, 6.461], [6.723, 7.471, 14.328], [1.164, 7.209, 6.672], [4.845, 2.131, 6.156], [5.746, 4.946, 5.921], [6.416, 3.8, 9.803], [6.455, 2.405, 11.89], [1.703, 10.051, 6.466], [1.627, 1.843, 11.088], [7.91, 8.349, 14.949], [7.973, 6.502, 11.997], [7.283, 5.026, 11.969], [5.318, 7.782, 7.794], [0.31, 5.913, 7.246], [3.46, 8.271, 6.12], [2.629, 2.954, 11.77], [8.858, 8.914, 8.945], [5.643, 9.071, 8.728], [2.852, 8.454, 10.898], [2.117, 8.838, 8.545], [7.311, 4.863, 5.456], [4.976, 3.59, 5.404], [1.847, 2.175, 7.749], [2.095, 8.552, 6.946], [9.515, 7.521, 9.539], [10.257, 9.209, 12.831], [7.789, 0.988, 10.014], [9.296, 1.217, 6.287], [9.319, 6.661, 12.909], [3.216, 3.882, 9.416], [4.357, 10.012, 9.046], [9.771, 6.56, 8.271], [8.389, 6.864, 10.487], [6.4, 3.652, 8.238], [5.002, 7.804, 6.194], [8.697, 2.614, 5.71], [0.438, 7.507, 10.363], [8.28, 0.032, 5.737], [10.093, 10.478, 10.396], [8.495, 0.511, 12.443], [2.443, 5.728, 11.059], [8.923, 0.042, 9.246], [7.87, 1.694, 11.494], [1.396, 7.27, 12.81], [6.719, 10.214, 6.141], [3.318, 1.574, 5.883], [5.481, 2.404, 7.666], [0.7, 1.181, 12.269], [10.022, 0.061, 12.027], [8.514, 4.124, 6.268], [2.378, 0.554, 10.347], [6.064, 8.851, 5.517], [6.216, 3.958, 11.384], [6.868, 7.502, 12.677], [1.253, 4.799, 7.978], [1.792, 7.218, 11.245], [6.331, 2.425, 21.772], [8.998, 9.398, 19.421], [7.796, 2.422, 23.164], [7.362, 0.264, 19.681], [0.057, 4.465, 19.873], [1.078, 5.925, 21.775], [1.079, 9.43, 21.772], [1.081, 2.428, 21.781], [9.054, 9.438, 21.574], [3.842, 7.679, 23.531], [7.759, 7.557, 19.731], [9.218, 1.68, 17.959], [1.388, 4.166, 15.178], [6.648, 4.17, 23.594], [3.805, 9.439, 21.575], [0.641, 1.062, 18.18], [2.936, 0.664, 14.406], [3.841, 4.177, 23.541], [5.218, 7.673, 22.065], [7.801, 5.922, 23.163], [8.983, 2.883, 11.731], [1.404, 7.678, 23.584], [9.057, 2.426, 21.582], [5.212, 0.675, 22.064], [6.175, 5.151, 16.366], [2.528, 0.849, 19.158], [2.406, 5.974, 17.813], [10.462, 0.678, 22.066], [4.925, 0.667, 20.031], [2.748, 4.415, 16.562], [3.606, 9.51, 19.376], [6.654, 7.673, 23.59], [3.776, 5.943, 19.462], [6.362, 7.863, 18.343], [7.801, 9.427, 23.161], [3.997, 2.506, 19.331], [10.296, 0.461, 19.944], [2.52, 7.642, 19.856], [2.551, 5.925, 23.161], [6.328, 9.424, 21.775], [2.549, 2.426, 23.169], [9.088, 4.177, 23.538], [8.208, 3.038, 13.987], [1.397, 0.675, 23.593], [5.466, 9.805, 18.31], [4.347, 4.909, 15.645], [1.029, 3.065, 18.186], [7.904, 4.289, 19.167], [9.088, 0.674, 23.539], [10.317, 7.736, 19.931], [4.946, 4.216, 19.952], [8.988, 5.92, 19.323], [6.645, 0.675, 23.59], [2.451, 4.117, 19.72], [3.839, 0.678, 23.537], [1.4, 4.179, 23.596], [10.466, 7.678, 22.062], [7.982, 2.316, 19.268], [1.264, 7.691, 18.317], [10.465, 4.175, 22.07], [7.588, 6.568, 17.215], [9.055, 5.928, 21.578], [9.093, 7.679, 23.531], [3.808, 5.923, 21.578], [2.55, 9.43, 23.159], [3.806, 2.43, 21.583], [5.213, 4.172, 22.069], [10.419, 9.298, 17.794], [6.329, 5.921, 21.779], [9.085, 7.926, 16.494], [4.994, 7.728, 19.919], [0.054, 7.747, 15.061], [4.316, 9.605, 14.349], [1.168, 3.897, 19.261], [2.64, 9.024, 17.721], [0.126, 4.0, 14.768], [10.373, 3.815, 13.417], [9.578, 3.973, 15.668], [7.287, 3.53, 16.14], [10.101, 6.528, 17.693], [3.675, 2.953, 17.462], [6.118, 1.86, 18.527], [5.289, 7.931, 14.927], [2.043, 0.805, 15.285], [5.454, 9.478, 11.91], [6.053, 0.474, 19.053], [1.145, 0.978, 16.139], [5.182, 6.169, 17.953], [7.922, 9.096, 17.682], [9.184, 3.269, 13.04], [8.332, 3.506, 15.29]]}, "structure_after_r2SCAN": {"cell_angstrom": [10.5, 10.5, 29.0], "elements": "O O O O Si O Si O O O O O Si O O Si Si Si O Si Si O O O Si O Si O O Si O O O Si O O O O O Si Si O O Si O O O O O Si Si O O O O O O Si Si O Si O O O Si Si O O Si O O Si O Hf Hf O O O O O O O O O O O O Hf O O Hf Hf O O O Hf Hf O O Hf O Hf Hf O Hf Hf Hf Hf O O Hf O Hf O O O O O O O O O O Hf O O O O Hf Hf Hf Hf O O O O Hf O Hf O O Hf O O Hg B O B O O O O O O O B Hg B O O O B B", "tags": "0100111100100001010001101111000100100000111011001000101111110001101011012121122222111221122212221112111211211122221211112111212221121222222121111111111111111111111", "positions_angstrom": [[7.958, 3.794, 7.765], [6.166, 8.655, 10.185], [5.118, 6.359, 5.465], [9.864, 5.05, 6.214], [2.909, 9.653, 9.701], [0.93, 2.826, 9.975], [3.292, 4.276, 10.976], [6.671, 6.298, 14.738], [9.252, 0.925, 7.916], [0.346, 1.408, 5.783], [4.765, 4.521, 11.597], [6.62, 9.999, 7.779], [1.799, 3.466, 8.727], [5.679, 4.941, 7.554], [5.818, 0.955, 5.606], [10.57, 7.692, 13.389], [1.825, 1.175, 6.461], [6.782, 7.778, 14.194], [1.164, 7.209, 6.672], [4.845, 2.131, 6.156], [5.746, 4.946, 5.921], [6.472, 3.811, 9.812], [6.564, 2.461, 11.934], [1.703, 10.051, 6.466], [1.677, 1.849, 11.074], [7.778, 8.643, 15.074], [8.143, 6.47, 12.014], [7.295, 5.089, 12.042], [5.318, 7.782, 7.794], [0.31, 5.913, 7.246], [3.46, 8.271, 6.12], [2.745, 2.915, 11.725], [8.858, 8.914, 8.945], [5.643, 9.071, 8.728], [2.836, 8.464, 10.868], [2.117, 8.838, 8.545], [7.311, 4.863, 5.456], [4.976, 3.59, 5.404], [1.847, 2.175, 7.749], [2.095, 8.552, 6.946], [9.544, 7.524, 9.529], [10.265, 9.124, 12.671], [7.836, 1.001, 10.044], [9.296, 1.217, 6.287], [9.505, 6.518, 12.924], [3.241, 3.882, 9.379], [4.357, 10.012, 9.046], [9.771, 6.56, 8.271], [8.472, 6.804, 10.485], [6.4, 3.652, 8.238], [5.002, 7.804, 6.194], [8.697, 2.614, 5.71], [0.463, 7.486, 10.369], [8.28, 0.032, 5.737], [10.154, 10.496, 10.349], [8.617, 0.571, 12.452], [2.502, 5.72, 11.02], [8.94, 0.051, 9.244], [7.965, 1.741, 11.506], [1.538, 7.263, 12.818], [6.719, 10.214, 6.141], [3.318, 1.574, 5.883], [5.481, 2.404, 7.666], [0.8, 1.134, 12.261], [10.099, 0.055, 11.982], [8.514, 4.124, 6.268], [2.386, 0.564, 10.293], [6.064, 8.851, 5.517], [6.28, 3.989, 11.393], [7.268, 7.691, 12.645], [1.253, 4.799, 7.978], [1.823, 7.188, 11.215], [6.667, 2.636, 21.779], [9.397, 9.588, 19.461], [8.132, 2.633, 23.172], [7.722, 0.453, 19.684], [0.397, 4.659, 19.855], [1.414, 6.136, 21.782], [1.414, 9.64, 21.779], [1.417, 2.639, 21.789], [9.39, 9.649, 21.582], [4.178, 7.89, 23.538], [8.109, 7.743, 19.776], [9.575, 2.025, 18.062], [1.631, 4.177, 15.175], [6.984, 4.381, 23.601], [4.141, 9.65, 21.583], [0.946, 1.25, 18.148], [3.386, 0.991, 14.73], [4.176, 4.388, 23.549], [5.554, 7.884, 22.073], [8.137, 6.133, 23.171], [9.088, 2.936, 11.705], [1.739, 7.888, 23.591], [9.392, 2.637, 21.59], [5.548, 0.886, 22.071], [6.234, 5.361, 16.377], [2.86, 0.965, 19.052], [2.606, 6.152, 17.853], [10.798, 0.889, 22.074], [5.266, 0.843, 20.006], [2.874, 4.528, 16.643], [3.988, 9.734, 19.351], [6.99, 7.884, 23.597], [4.044, 6.139, 19.475], [6.7, 8.043, 18.431], [8.137, 9.637, 23.168], [4.362, 2.742, 19.342], [10.619, 0.71, 19.954], [2.84, 7.984, 19.729], [2.886, 6.136, 23.168], [6.664, 9.635, 21.783], [2.885, 2.637, 23.176], [9.424, 4.388, 23.545], [8.384, 3.164, 13.968], [1.733, 0.886, 23.6], [5.844, 10.007, 18.266], [4.402, 5.158, 15.677], [1.43, 3.307, 18.157], [8.213, 4.505, 19.27], [9.424, 0.885, 23.546], [10.688, 7.93, 19.916], [5.28, 4.445, 19.937], [9.333, 6.11, 19.382], [6.981, 0.886, 23.597], [2.788, 4.338, 19.757], [4.175, 0.889, 23.545], [1.736, 4.39, 23.603], [10.802, 7.889, 22.069], [8.354, 2.543, 19.431], [1.554, 7.933, 18.226], [10.8, 4.385, 22.077], [7.782, 6.736, 17.189], [9.391, 6.139, 21.585], [9.429, 7.89, 23.538], [4.144, 6.134, 21.585], [2.886, 9.64, 23.166], [4.142, 2.641, 21.591], [5.549, 4.382, 22.076], [10.895, 9.64, 17.854], [6.665, 6.132, 21.786], [9.181, 8.044, 16.429], [5.304, 7.948, 19.937], [0.098, 7.874, 14.981], [4.23, 9.515, 15.798], [1.527, 4.126, 19.263], [3.256, 9.109, 17.461], [0.373, 3.994, 14.727], [10.607, 3.734, 13.387], [9.832, 4.05, 15.62], [7.483, 3.858, 16.064], [10.353, 6.83, 17.697], [4.056, 3.186, 17.48], [6.484, 2.08, 18.588], [5.29, 8.433, 14.134], [2.334, 1.192, 15.372], [5.356, 9.042, 11.925], [6.433, 0.681, 19.061], [1.311, 1.253, 16.064], [5.405, 6.438, 17.965], [8.33, 9.255, 17.747], [9.362, 3.298, 13.016], [8.55, 3.678, 15.248]]}, "run_times": ["melt and quench of 2 cells with the learned potential PET-MAD, 64 runs (163 atoms): 2,008 to 6,392 s each on 4 vCPUs (AMD EPYC, Intel Xeon).", "r²SCAN relaxation, 120 runs (163 atoms): 135 to 1,587 s each on 16 vCPUs (AMD EPYC, Intel Xeon).", "HSE06 single point, 3 runs (163 atoms): 745 to 1,022 s each on 16 vCPUs (Intel Xeon)."]}